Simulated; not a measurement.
{"formula": "Hf2Si", "space_group": "P-62m", "property": "relaxed structure and formation energy", "method": {"name": "r²SCAN", "program": "dft", "known_error": "On alloys and other crystals with few anions or none in our tests, it missed measured formation enthalpies by 0.05 eV per atom and volumes by 1.5% on average. Its competing phases and elements may have used any of our builds. Put on one zero, their energies agreed within 0.13 meV per atom in nine of ten, but about one magnetic run in fifty ended in another state."}, "notes": ["A learned potential took the relaxation's first steps, and DFT finished it. No distortion of lower symmetry was looked for, except any that an order of spins or orbitals brings, so the crystal may be unstable against one.", "The values with spin–orbit coupling rest on a further run, with no atom moved. All the others leave it out.", "The hull is built from a list of measured and predicted phases of these elements, in the same method. Most of those were relaxed by a learned potential and then loosely by DFT, which in a few left the potential's cell as it was.", "In our tests the cohesive energies of 22 transition metals missed by 0.4 eV per atom on average, and a compound carries its elements' errors in proportion.", "The states at the Fermi level are averaged over about 0.1 eV.", "A label such as Hf1 counts that element's sites, in the structure's order.", "The formation energy is relative to hcp Hf and diamond Si."], "structure": {"cell": {"a": 7.264, "c": 3.714}, "sites": [["Hf", "3f", 0.4047, 0, 0], ["Hf", "3g", 0.7445, 0, 0.5], ["Si", "1a", 0, 0, 0], ["Si", "2d", "1/3", "2/3", 0.5]], "relaxed_in": "r²SCAN", "before_relaxation": {"source": "a calculated one from the Alexandria database", "space_group": "P-62m", "cell": {"a": 7.286, "c": 3.73}, "sites": [["Hf", "3f", 0.4041, 0, 0], ["Hf", "3g", 0.744, 0, 0.5], ["Si", "1a", 0, 0, 0], ["Si", "2d", "1/3", "2/3", 0.5]]}}, "values": {"formation_energy_eV_per_atom": -0.714, "energy_above_hull_meV_per_atom": 75, "cohesive_energy_eV_per_atom": 6.51, "band_gap_eV": 0.0, "states_at_fermi_level_per_eV_per_atom": 0.34, "unenhanced_sommerfeld_coefficient_mJ_per_K2_per_mol_of_atoms": 0.79, "density_g_per_cm3": 11.3, "volume_Å3_per_atom": 18.86, "magnetic_order": "none", "formation_energy_with_spin_orbit_eV_per_atom": -0.717, "band_gap_with_spin_orbit_eV": 0.0, "states_at_fermi_level_with_spin_orbit_per_eV_per_atom": 0.35, "dimensions_of_bonding": 3, "is_polar": false, "nearest_neighbours_Å": {"Hf–Si": 2.63}, "neighbours": {"Hf1": "5 Si (4 at 2.89 and 1 at 2.94 Å) and 12 Hf (6 at 3.09 to 3.17 and 6 at 3.71 to 3.83 Å)", "Hf2": "4 Si (2 at 2.63 and 2 at 2.75 Å) and 10 Hf (8 at 3.09 to 3.21 and 2 at 3.71 Å)", "Si1": "9 Hf (6 at 2.63 and 3 at 2.94 Å) [tricapped trigonal prism]", "Si2": "9 Hf (3 at 2.75 and 6 at 2.89 Å)"}, "shortest_distances_of_other_pairs_Å": {"Si–Si": 3.71}, "lowest_mixture_of_other_formulas": [{"formula": "Hf3Si2", "space_group": "P4/mbm", "share_of_atoms": 0.556, "formation_energy_eV_per_atom": -0.843, "structure_is_from": "the Materials Project"}, {"formula": "Hf3Si", "space_group": "P4_2/n", "share_of_atoms": 0.444, "formation_energy_eV_per_atom": -0.553, "structure_is_by_analogy": true}], "energy_above_that_mixture_meV_per_atom": 0}, "measured": ["Measured on Hf2Si (I4/mcm): density 11.685 g/cm³ (X-ray).", "Measured on Hf2Si (Al2Cu type, I4/mcm): density 11.49 g/cm³.", "Measured on Hf2Si (tetragonal, I4/mcm): density 11.7 g/cm³ (calculated from lattice constants).", "Measured on Hf2Si (I4/mcm): formation enthalpy -190 kJ/mol (298 K).", "Measured on Hf2Si (I4/mcm): formation enthalpy -188.3 kJ/mol."], "notes_on_the_results": {"notes": ["The crystal lies 75 meV per atom above another structure of this formula, one from the Materials Project in space group I4/mcm. That structure has a formation energy of −0.789 eV per atom and 18.5 Å³ per atom, and is listed with 6 atoms in its primitive cell. On its own mesh of k-points, that structure's gap is zero in r²SCAN. The Materials Project or the COD lists a sample in that space group.", "No lower state came from starting with parallel spins."]}, "run_times": {"relaxation_and_ground_state": ["The learned potential PET-MAD, first guess at the structure, which DFT may not use (9 atoms): 15 s on 4 vCPUs (AMD EPYC).", "r²SCAN single point, 5 runs (9 atoms): from 10 s (250 k-points, light settings) to 26 s (96 k-points, spin-polarised) on 4 vCPUs (Intel Xeon), summing to 88 s.", "r²SCAN relaxation (9 atoms, 250 k-points, 5 steps): 33 s on 4 vCPUs (Intel Xeon).", "r²SCAN single point with band energies (9 atoms, 396 k-points, bands at 132 k-points): 20 s on 16 vCPUs (Intel Xeon).", "r²SCAN single point with density of states (9 atoms, 128 k-points, 1,024-point k-mesh for the density of states): 35 s on 4 vCPUs (Intel Xeon).", "r²SCAN+SOC single point with density of states (9 atoms, 128 k-points, 1,024-point k-mesh for the density of states): 47 s on 16 vCPUs (Intel Xeon).", "Together these used 29 vCPU-minutes."]}}